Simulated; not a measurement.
{"formula": "Yb4As2O", "space_group": "I4/mmm", "property": "plasma frequency and Fermi velocity", "method": {"name": "r²SCAN", "program": "The DFT code and BoltzTraP2 26.3.1", "known_error": "In our tests on 28 metals, its plasma frequencies missed the measured ones by 13% in the median and were mostly too high, most of all in the magnets Fe and FeSn, at 1.7 and 2.6 times the measured."}, "notes": ["BoltzTraP2 interpolated the bands from 2208 irreducible k-points. The sums over the Fermi surface are at 300 K, without spin–orbit coupling. The plasma frequency is Drude's, unscreened. All electrons are taken to have one mean free path λ, which isn't calculated. Correlations that make electrons heavier are left out.", "The remaining notes are on the crystal's structure and ground state.", "r²SCAN binds trivalent Yb too weakly, by about 0.6 eV for each Yb atom beyond its usual error, and divalent YbCl₂ by 0.4, in our tests against measurement."], "caution": "Some of these results are doubtful; see the notes after them.", "structure": {"cell": {"a": 4.504, "c": 15.134}, "sites": [["Yb", "4c", 0, 0.5, 0], ["Yb", "4e", 0, 0, 0.1717], ["As", "4e", 0, 0, 0.3644], ["O", "2a", 0, 0, 0]], "relaxed_in": "r²SCAN", "starting_structure": "a calculated one from the Materials Project"}, "values": {"plasma_frequency_eV": 0.76, "rms_fermi_velocity_1e5_m_per_s": 1.94, "resistivity_times_mean_free_path_1e-16_ohm_m2": 184, "lowest_plasma_frequency_eV": 0.5, "highest_plasma_frequency_eV": 0.86, "resistivity_times_mean_free_path_along_best_axis_1e-16_ohm_m2": 150, "resistivity_times_mean_free_path_along_worst_axis_1e-16_ohm_m2": 338}, "ground_state": {"method": "r²SCAN", "program": "dft", "energy_above_hull_meV_per_atom": 22, "magnetic_order": "none"}, "notes_on_the_results": {"notes": ["The plasma frequency is 0.86 eV in the ab plane and 0.50 along c, with a root mean square of 0.76. On their own k-mesh, these sums have 0.13 states per eV and atom at the Fermi level.", "The resistivity times λ is 150 × 10⁻¹⁶ Ω m² in the ab plane and 338 along c, with a harmonic mean of 184.", "r²SCAN puts ytterbium's filled 4f states too high, so the real crystal may be a semiconductor, with no Fermi surface.", "In this method it has few carriers, whose number rests on a slight overlap of the bands, so these figures are only rough.", "The remaining notes are on the crystal's structure and ground state.", "r²SCAN puts ytterbium's filled 4f states too high, which often closes a gap. In that functional the crystal's electrons nearly fill whole bands, so the real one may well be a semiconductor.", "Spin–orbit coupling takes the ground state's density of states at the Fermi level from 0.14 to 1.02 per eV per atom. So large a change may come from a sharp peak, and is then unreliable."]}, "run_times": {"this_property": ["r²SCAN single point with band energies, 2 runs (7 atoms, 288 k-points): 25 s (bands at 60 k-points) and 37 s (bands at 161 k-points) on 4 vCPUs (AMD EPYC).", "r²SCAN single point with band energies, 9 runs (7 atoms, 288 k-points): from 14 s (bands at 320 k-points) to 41 s (bands at 840 k-points) on 16 vCPUs (AMD EPYC), summing to 3.5 min.", "BoltzTraP2, band interpolation and Boltzmann transport, 5 runs (7 atoms, 31 bands): from 10 s (335 irreducible k-points) to 54 s (2,208 irreducible k-points) on 4 vCPUs (Intel Xeon), summing to 1.7 min.", "Together these used 68 vCPU-minutes."]}}